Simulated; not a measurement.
{"formula": "Ca2Cu4AgGa3", "space_group": "P-4m2", "property": "electric field gradients and quadrupole couplings", "method": {"name": "r²SCAN", "program": "dft", "known_error": "In our tests on 74 crystals, 83 quadrupole couplings of various elements lay typically 10% from the measured ones, and within 25% four times in five, though small ones can be far off."}, "notes": ["The gradients are for atoms at rest. Vzz is the tensor's principal value of largest size. A coupling is the size of eQVzz/h, for the isotope's tabulated quadrupole moment Q (Stone, IAEA, INDC(NDS)-0833, 2021). A site's number counts its element's sites in the structure's order."], "caution": "Some of these results are doubtful; see the notes after them.", "structure": {"cell": {"a": 4.18, "c": 10.213}, "sites": [["Ca", "2g", 0, 0.5, 0.2435], ["Cu", "1a", 0, 0, 0], ["Cu", "1b", 0.5, 0.5, 0], ["Cu", "2g", 0, 0.5, 0.6436], ["Ag", "1c", 0.5, 0.5, 0.5], ["Ga", "1d", 0, 0, 0.5], ["Ga", "2g", 0, 0.5, 0.8789]], "relaxed_in": "r²SCAN", "starting_structure": "a calculated one from the Alexandria database"}, "values": {"sites": {"Ca": {"Vzz_1e21_V_per_m2": 0.57, "asymmetry": 0.31, "isotope": "43Ca", "quadrupole_coupling_size_MHz": 0.567, "highest_NQR_line_MHz": 0.12}, "Cu1": {"Vzz_1e21_V_per_m2": 1.49, "asymmetry": 0.0, "Vzz_axis": "along c", "isotope": "63Cu", "quadrupole_coupling_size_MHz": 7.93, "highest_NQR_line_MHz": 3.96}, "Cu2": {"Vzz_1e21_V_per_m2": 1.52, "asymmetry": 0.0, "Vzz_axis": "along c", "isotope": "63Cu", "quadrupole_coupling_size_MHz": 8.09, "highest_NQR_line_MHz": 4.04}, "Cu3": {"Vzz_1e21_V_per_m2": -1.02, "asymmetry": 0.53, "Vzz_axis": "along c (towards a neighbouring Ga)", "isotope": "63Cu", "quadrupole_coupling_size_MHz": 5.45, "highest_NQR_line_MHz": 2.85}, "Ag": {"Vzz_1e21_V_per_m2": 3.5, "asymmetry": 0.0}, "Ga1": {"Vzz_1e21_V_per_m2": -3.67, "asymmetry": 0.0, "isotope": "69Ga", "quadrupole_coupling_size_MHz": 15.2, "highest_NQR_line_MHz": 7.58}, "Ga2": {"Vzz_1e21_V_per_m2": null}}}, "ground_state": {"method": "r²SCAN", "program": "dft", "energy_above_hull_meV_per_atom": 58, "magnetic_order": "none"}, "notes_on_the_results": {"notes": ["In 10²¹ V/m², Vzz comes out as +0.11 (asymmetry 0.07) at Ga2. That isn't given as a value, since it changes much with the k-points.", "At Cu1, a coarser mesh of k-points changes the gradient by 8%.", "At Cu2, a coarser mesh of k-points changes the gradient by 9%.", "At Cu3, a coarser mesh of k-points changes the gradient by 9%.", "By Löwdin's projections, Cu1's d orbitals hold 9.71 electrons, and dxy + dx²−y² − (dxz + dyz)/2 − dz² is −0.01, with z along the axis of Vzz; Cu2's d orbitals hold 9.71 electrons, and dxy + dx²−y² − (dxz + dyz)/2 − dz² is −0.01, with z along the axis of Vzz; Cu3's d orbitals hold 9.75 electrons, and dxy + dx²−y² − (dxz + dyz)/2 − dz² is +0.03, with z along the axis of Vzz. These counts move charge from anions to cations, so they compare only between sites with like neighbours, and to about 0.03 electron. A positive imbalance makes Vzz more positive, but uneven p orbitals, which aren't counted, often outweigh it.", "At Ca, Ag and Ga1, a coarser mesh of k-points may change the gradient by up to a quarter, or by 0.04 × 10²¹ V/m² where it is small."]}, "run_times": {"this_property": ["r²SCAN single point with electric field gradients (10 atoms, 2,250 k-points): 38 s on 16 vCPUs (AMD EPYC).", "r²SCAN single point with electric field gradients (10 atoms, 1,024 k-points): 69 s on 4 vCPUs (AMD EPYC).", "r²SCAN single point (10 atoms, 486 k-points): 60 s on 4 vCPUs (AMD EPYC).", "Together these used 19 vCPU-minutes."]}}